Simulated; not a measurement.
{"step": "BH2I* → BHI* + H*", "face": "Mo(111)", "about": "Part of a network of reactions for the thermal atomic layer deposition of Mo on itself. The slab was cut from the crystal at rev-vdW-DF2's lattice (a = 3.149 Å), and is 9.7 Å thick, with its lowest 50% of atoms held. In rev-vdW-DF2 its surface energy is 8% above that of the lowest face that was tried, (110). In rev-vdW-DF2's tests of this slab with Cl, CO and an adatom, a finer k-mesh than the energies' moved an energy of adsorption by up to 0.03 eV (1.5%), a wider cell (where the site was the same) by 0.010 eV (0.6%), and more held layers by 0.06 eV (3.7%), where the percentages are of those energies' mean size.", "method": "Plane-wave PAW DFT in our DFT code. rev-vdW-DF2 made the structures and vibrations, from starts that learned potentials proposed, and r²SCAN+rVV10, optB88-vdW and RPBE are single points on those structures. optB88-vdW is close kin to rev-vdW-DF2, so their agreement shows little, and RPBE has no dispersion, so it binds large fragments too weakly. A star marks what is adsorbed. Each fragment is alone in its cell on a clean face, where a film that grows is crowded and rough. Energies are electronic, with no zero-point energy unless they say so. The slab is Mo84, with its lowest 42 atoms held, in a cell of 1.20 nm² by 27.5 Å, with a dipole correction. Its k-mesh is 2×2 shifted for structures and 3×3 shifted for energies, which are extrapolated from a Gaussian smearing of 0.2 eV. Each energy had a search for lower electronic states. rev-vdW-DF2's also tested for a magnet, and the other methods have spin only where it found one. Wavenumbers are with the slab held still, so by the reduced mass the stretch of a bond to one of its atoms is too low, by up to about half where that atom is much the lighter. Reactants and products are each at their lowest found, and apart, from runs that aren't among those timed here. Free molecules and solids were relaxed in rev-vdW-DF2 too, in cells and meshes of their own, and each method has one cutoff for them and the slab. Atoms count as bonded within 1.22 times the sum of their covalent radii plus 0.1 Å, and hollows of different stacking aren't told apart.", "search": "The learned potential PET-MAD began 36 scans and 80 guesses with the bonds half made, and refined the lowest, which it also tried at 24 other places. Another learned potential climbed from 32 copies of the lowest tops. DFT tried 3 of the lowest paths, and a lower one may exist. Moves between sites and conformers are taken to be faster than the step. One calculator jumped between all these structures, which is the likely cause of any warning on its trajectory's energy.", "known_errors": ["Against 15 barriers of small molecules on Ru, Rh, Ir and NiAl, derived from measurements (three are those of functionals that match molecular beams, one of them RPBE), the mean absolute error was 0.41 eV (46% of the mean size) in rev-vdW-DF2, 0.50 (55%) in r²SCAN+rVV10, 0.35 (39%) in optB88-vdW and 0.16 (18%) in RPBE. On average rev-vdW-DF2 put the 7 from the gas 0.56 eV (77%) too low, the 5 splittings on the surface 0.29 eV (31%) too low and the 3 recombinations 0.28 eV (22%) too high. In rev-vdW-DF2, 29 differences between them of over 0.2 eV (0.87 on average) were 58% off, and 86% had the right sign. So rev-vdW-DF2 missed our pass mark (0.2 eV and 25%, with differences under 50% off and 85% right in sign). RPBE met it. Trends between faces are barely tested. No measured case had a halogen, a precursor or a large ligand, or was on Mo or a silicide.", "A random 162 steps were searched again on PET-MAD alone, about three times as hard and from another seed. In rev-vdW-DF2 its top was over 0.1 eV lower (about 14% of a typical barrier) in 24, and that much higher in 11. Only 10 of the lower ones were converged saddles that lead to the products, and those were at most 0.5 eV lower.", "As a test of the program alone, VASP made r²SCAN+rVV10 single points on the same structures for 1099 steps of smaller fragments without spin. Its barriers differed from our DFT code's by a mean 0.004 eV (0.6% of their mean size), and by at most 0.03."], "outcome": "On the lowest proposed path DFT couldn't converge this step's saddle, so the barrier is only an estimate, which may be too high or too low. The top is no stationary point: DFT relaxed it with its reacting coordinates held where PET-MAD's path was highest, and with springs on any other bond within the adsorbate that was about to part. ", "in_rev-vdW-DF2": {"apart": {"BH2I*": "I to 1 Mo", "H*": "H to 2 Mo"}, "at_the_top": {"bonds_to_the_slab_Å": {"I4–Mo(s)": [2.9]}, "own_bonds_Å": {"B1–H2": 1.19, "B1–H3": 1.19, "B1–I4": 2.14}, "bader_charge_e": -0.03, "bader_charges_e": {"B1": 1.41, "H2": -0.58, "H3": -0.58, "I4": -0.28}, "work_function_eV": {"clean": 4.27, "with_it": 3.92}, "d_band_centre_of_the_bonded_atoms_when_clean_eV": -0.09, "largest_move_of_a_slab_atom_Å": 0.06, "wavenumbers_cm-1": "15i 13 39 67 80 108 532 704 835 1092 2561 2701", "structure_Å": "B1 0.00 0.00 3.95; H2 -1.01 0.04 3.33; H3 0.14 0.10 5.13; I4 1.80 -0.27 2.82; Mo(s) 1.04 0.13 0.04"}}, "notes": ["BHI* has no energy, as it relaxed to BH* + I*.", "Past the top further bonds part, to give BH* + H* + I*, so the path doesn't end at the equation's products, and any backward rate follows only from detailed balance.", "No barrier was sought between the gas and its adsorbed state."], "run_times": ["a search for a fragment's poses with the learned potential PET-MAD (88 atoms): 235 s on 16 vCPUs (Intel Xeon).", "a search for a step's saddles with the learned potential PET-MAD (88 atoms): 5,211 s on 16 vCPUs (Intel Xeon).", "rev-vdW-DF2 search for a saddle and its ends in our DFT code, with the learned potential PET-MAD choosing the steps (88 atoms): 7,676 s on 16 vCPUs (Intel Xeon).", "rev-vdW-DF2 relaxation of a slab in our DFT code (84 atoms): 71 s on 16 vCPUs (Intel Xeon).", "rev-vdW-DF2 single point on a slab in our DFT code, with a search for lower electronic states, 3 runs (84 to 88 atoms): 73 to 896 s each on 16 vCPUs (AMD EPYC, Intel Xeon).", "r²SCAN+rVV10 single point on a slab in our DFT code, with a search for lower electronic states, 2 runs (84 to 88 atoms): 220 to 356 s each on 16 vCPUs (AMD EPYC).", "optB88-vdW single point on a slab in our DFT code, with a search for lower electronic states, 2 runs (84 to 88 atoms): 70 to 117 s each on 16 vCPUs (AMD EPYC).", "RPBE single point on a slab in our DFT code, with a search for lower electronic states, 2 runs (84 to 88 atoms): 79 to 80 s each on 16 vCPUs (AMD EPYC, Intel Xeon).", "searches for saddles and their ends with a learned potential, and not DFT (88 atoms): 13 s on one shared H100.", "rev-vdW-DF2 force constants of an adsorbate by finite differences in our DFT code (88 atoms): 516 s on 16 vCPUs (AMD EPYC)."]}